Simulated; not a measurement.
{"formula": "CsBiCo2Br8", "space_group": "R-3", "property": "magnetic ordering temperature, exchange couplings and magnons", "method": {"name": "r²SCAN+U+rVV10 (U = 2.3 eV on Co) fit to collinear orders' energies, with a classical Monte Carlo", "program": "The DFT code and UppASD 6.0.2", "known_error": "On oxides and fluorides with a U it was mostly too low, and came within a quarter of the measured ordering temperature for 7 of 9 in our first test but only 1 of 11 in a second, where it gave 0.1 to 2 times the measured one, and it was far too high for a ferromagnetic iodide."}, "notes": ["These values belong to the calculated collinear order, which may well not be the real one, and another order would have others.", "The couplings are from the energies of collinear orders, with the relaxed crystal held. 12 runs were made, in cells of up to 24 atoms. The k-meshes have 12 to 32 points.", "The model leaves out anisotropy, which can hold a collinear order against a small gain.", "The Curie–Weiss temperature is much rougher than an ordering temperature, and can have the wrong sign where couplings compete.", "A coupling's neighbours are the number of such pairs that an atom of its first site has, on average.", "With the same couplings, quantum spins S would have mean-field and Curie–Weiss temperatures (S + 1)/S times as large as these classical ones.", "With a U the couplings and magnons may still be too strong. Classical spins order too low, which can hide that in the temperature.", "The values leave out spin–orbit coupling.", "The remaining notes are on the crystal's structure and ground state.", "In our tests on five chlorides and bromides, the gap in r²SCAN with a U was up to 1.5 eV too narrow.", "With spin–orbit coupling a gap in r²SCAN+U+rVV10 is usually too narrow, so it needn't be nearer the real one than the gap without.", "r²SCAN+U+rVV10 can choose the wrong magnetic order, or give one to a crystal that really has none."], "caution": "Some of these results are doubtful; see the notes after them.", "structure": {"cell": {"a": 6.786, "c": 29.138}, "sites": [["Cs", "3a", 0, 0, 0], ["Bi", "3b", 0, 0, 0.5], ["Co", "6c", 0, 0, 0.2504], ["Br", "6c", 0, 0, 0.3307], ["Br", "18f", 0.0167, 0.3539, 0.5567]], "relaxed_in": "r²SCAN+U+rVV10 (U = 2.3 eV on Co)", "starting_structure": "a calculated one from the Alexandria database"}, "values": {"neel_temperature_K": null, "mean_field_temperature_K": null, "curie_weiss_temperature_K": -3.4, "model_keeps_the_order": false, "magnon_bandwidth_meV": null, "mean_spins_with_what_they_induce_μB": {"Co": 3.0}, "chief_couplings": [{"pair": "Co–Co", "distance_Å": 6.22, "neighbours": 3, "spins": "opposed", "J_meV": 0.05}, {"pair": "Co–Co", "distance_Å": 6.26, "neighbours": 3, "spins": "opposed", "J_meV": -0.09}, {"pair": "Co–Co", "distance_Å": 9.21, "neighbours": 3, "spins": "opposed", "J_meV": 0.0}, {"pair": "Co–Co", "distance_Å": 9.23, "neighbours": 3, "spins": "opposed", "J_meV": -0.25}]}, "ground_state": {"method": "r²SCAN+U+rVV10", "program": "dft", "energy_above_hull_meV_per_atom": 52, "magnetic_order": "antiferromagnetic"}, "notes_on_the_results": {"notes": ["They are fitted to E = −Σ J e·e over pairs of unit vectors, so a positive J favours parallel spins. There are 5 couplings, out to 9.2 Å, which take in those of longer bonds. Of the couplings, 1 is too small to tell from none, and taken as none. The fit misses the energies by 0.00 meV per spin, where those energies span 1.1 meV per spin. One of the orders lies 0.14 meV per spin below the calculated order.", "All of one atom's couplings add up to: Co +0.87 meV. In such a sum each counts as positive where it favours this order. In the model, parallel spins lie 0.87 meV per spin above this order, with the structure held.", "Cooled in UppASD, the model ends in another collinear order, 0.13 meV per spin below this order. That gain is 23.3% of the cooled state's energy. In that state the Co–Co pairs at 6.22 Å that are opposed in this order have a mean cosine of +1.00, and the Co–Co pairs at 9.21 Å that are opposed in this order have a mean cosine of +1.00.", "In a classical Monte Carlo (UppASD) the cooled state orders at 3.4 K, against 4.4 K in mean field. Since that state isn't the collinear order that was calculated, neither of its temperatures is given as a value. The order's stiffness depends on distant couplings, which stand in for all longer ones, so the Monte Carlo's figure is rough."]}, "run_times": {"this_property": ["r²SCAN+U+rVV10 single point, 2 runs (12 atoms, 32 k-points, spin-polarised): 19 to 36 s each on 4 vCPUs (Intel Xeon).", "r²SCAN+U+rVV10 single point, 10 runs (24 atoms, spin-polarised): from 9 s (16 k-points) to 21 s (12 k-points) on 16 vCPUs, summing to 2.5 min.", "UppASD, classical Heisenberg Monte Carlo temperature scan with the model's ground state (2 spins and 12 couplings per cell, supercells of some thousands of spins): 31 s on 16 vCPUs (AMD EPYC).", "Together these used 51 vCPU-minutes."]}}